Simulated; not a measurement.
{"formula": "BaCa4Co2N4", "space_group": "P4/ncc", "property": "altermagnetism and spin splitting", "method": {"name": "r²SCAN", "program": "dft", "known_error": "Its classing of a given order agreed with a second analysis for all 137 antiferromagnets in our tests, so it is as sure as the calculated order and structure."}, "notes": ["These values belong to the calculated collinear order, which may well not be the real one, and another order would have others.", "The remaining notes are on the crystal's structure and ground state.", "r²SCAN can choose the wrong magnetic order, or give one to a crystal that really has none."], "caution": "Some of these results are doubtful; see the notes after them.", "structure": {"origin_choice": 2, "cell": {"a": 8.317, "c": 12.102}, "sites": [["Ba", "4c", 0.25, 0.25, 0.156], ["Ca", "16g", 0.0844, 0.6302, 0.0944], ["Co", "8f", 0.0931, 0.9069, 0.25], ["N", "16g", 0.069, 0.6257, 0.8951]], "relaxed_in": "r²SCAN", "starting_structure": "a measured one from the Crystallography Open Database"}, "values": {"is_altermagnet": false, "largest_spin_moment_within_a_sphere_μB": 1.57, "best_other_order_less_best_altermagnet_meV_per_magnetic_atom": -0.9}, "ground_state": {"method": "r²SCAN", "program": "dft", "energy_above_hull_meV_per_atom": 0, "magnetic_order": "antiferromagnetic"}, "notes_on_the_results": {"notes": ["In the calculated order, spins are opposed in all of the Co–Co pairs at 3.69 Å and in half at 4.44 Å. The real crystal's pattern can be another.", "It isn't an altermagnet, since a translation takes one spin's atoms to the other's, which makes the two spins' bands the same at every k-point. Of the orders that were searched, the best altermagnet lies within 1 meV per Co of it, which is too close to rank. That compares the best order of each sort on the structure and k-points of the search's rougher runs, and so leaves out what each gains by relaxing.", "The remaining notes are on the crystal's structure and ground state.", "Without a U, the gap in r²SCAN of a compound with moments on an open d shell can be several times too narrow."]}}